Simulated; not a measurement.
{"formula": "ThFe3", "space_group": "R-3m", "property": "relaxed structure and formation energy", "method": {"name": "r²SCAN", "program": "our DFT code", "known_error": "On magnetic metals in our tests, it missed measured formation enthalpies by 0.08 eV per atom and volumes by 2% on average. Its competing phases and elements may have used one too. Put on one zero, their energies agreed within 0.13 meV per atom in nine of ten, but about one magnetic run in fifty ended in another state."}, "notes": ["A learned potential took the relaxation's first steps, and DFT finished it. No distortion of lower symmetry was looked for, except any that an order of spins or orbitals brings, so the crystal may be unstable against one.", "The values with spin–orbit coupling rest on a further run, with no atom moved and the spins started along c. All the others leave it out. In our tests on ThN and ThTe, the coupling raised the formation energy by 0.01 eV per atom in our DFT code, but by 0.06 and 0.03 in VASP.", "The hull is built from a list of measured and predicted phases of these elements, in the same method. Most of those were relaxed by a learned potential and then loosely by DFT, which in a few left the potential's cell as it was.", "In our tests the cohesive energies of 22 transition metals missed by 0.4 eV per atom on average, and a compound carries its elements' errors in proportion.", "In our tests the cohesive energies of Th to Cm missed by up to 1 eV per atom.", "The states at the Fermi level are averaged over about 0.1 eV.", "A label such as Th1 counts that element's sites, in the structure's order.", "Our list of phases has no other structure of this formula, so none was compared.", "r²SCAN puts the magnetic metals Cr, Fe and Co too low in energy beside many of their compounds, so one that has been made can seem unstable, most of all where that element is among its competing phases. In our tests, the formation energies of CoSb, Co₂P, Zr₂Co, HfCo₂, FeGe, FeSi and Cr₃Si lay about 0.1 to 0.2 eV per atom above measured ones, but those of Pt's alloys with Cr or Fe (CrPt₃, FePt, FePt₃ and Fe₃Pt) lay about as far below.", "Thorium has no stable isotope, so this crystal is radioactive.", "r²SCAN can give a metal moments that are too large, or that the real one lacks, and can choose the wrong order."], "values": {"formation_energy_eV_per_atom": 0.054, "energy_above_hull_meV_per_atom": 54, "cohesive_energy_eV_per_atom": 4.93, "band_gap_eV": 0.0, "states_at_fermi_level_per_eV_per_atom": 0.91, "unenhanced_sommerfeld_coefficient_mJ_per_K2_per_mol_of_atoms": 2.14, "density_g_per_cm3": 10.13, "volume_Å3_per_atom": 16.37, "magnetic_order": "ferromagnetic", "kind_of_order_is_decided_in_this_method": true, "net_moment_μB_per_formula_unit": 6.52, "formation_energy_with_spin_orbit_eV_per_atom": 0.036, "band_gap_with_spin_orbit_eV": 0.0, "states_at_fermi_level_with_spin_orbit_per_eV_per_atom": 0.91, "dimensions_of_bonding": 3, "is_polar": false, "nearest_neighbours_Å": {"Fe–Fe": 2.52, "Th–Fe": 3.0}, "neighbours": {"Th1": "18 Fe (6 at 3.00 and 12 at 3.30 Å) and 2 Th at 3.57 Å", "Th2": "12 Fe (6 at 3.01, 3 at 3.06 and 3 at 3.19 Å) and 4 Th (3 at 3.26 and 1 at 3.57 Å)", "Fe1": "6 Fe at 2.62 Å and 6 Th at 3.06 Å [icosahedron]", "Fe2": "9 Fe (3 at 2.52, 3 at 2.54 and 3 at 3.00 Å) and 3 Th at 3.00 Å", "Fe3": "7 Fe at 2.52 to 2.63 Å and 5 Th (2 at 3.01, 1 at 3.19 and 2 at 3.30 Å) [icosahedron]"}, "lowest_mixture_of_other_formulas": [{"formula": "Fe", "share_of_atoms": 0.75}, {"formula": "Th", "share_of_atoms": 0.25}], "energy_above_that_mixture_meV_per_atom": 54}, "measured": ["Measured: saturation moment per atom 1.03 μB (PuNi3 type, 0 K).", "Measured: volume 16.27 Å³/atom (diffraction)."], "structure": {"cell": {"a": 5.192, "c": 25.24}, "sites": [["Th", "3a", 0, 0, 0], ["Th", "6c", 0, 0, 0.1415], ["Fe", "3b", 0, 0, 0.5], ["Fe", "6c", 0, 0, 0.3323], ["Fe", "18h", 0.1644, 0.8356, 0.4141]], "relaxed_in": "r²SCAN", "before_relaxation": {"source": "a calculated one from the Materials Project", "space_group": "R-3m", "cell": {"a": 5.143, "c": 24.981}, "sites": [["Th", "3a", 0, 0, 0], ["Th", "6c", 0, 0, 0.1412], ["Fe", "3b", 0, 0, 0.5], ["Fe", "6c", 0, 0, 0.3326], ["Fe", "18h", 0.1657, 0.8343, 0.4146]]}}, "notes_on_the_results": {"notes": ["The formation energy is relative to fcc Th and ferromagnetic bcc Fe.", "The relaxed crystal is itself among the listed phases, one from the Materials Project, and the Materials Project or the COD lists a sample in its space group."]}, "run_times": {"relaxation_and_ground_state": ["Our DFT code, r²SCAN single point, 15 runs: from 8 s (12 atoms, 256 k-points, light settings) to 2.3 min (24 atoms, 128 k-points, spin-polarised, light settings) on 4 vCPUs, summing to 12 min.", "Our DFT code, r²SCAN relaxation, 3 runs (spin-polarised): from 54 s (12 atoms, 242 k-points, 5 steps) to 4.0 min (24 atoms, 98 k-points, 6 steps) on 4 vCPUs (Intel Xeon), summing to 8.2 min.", "Our DFT code, r²SCAN single point, with its SCF unconverged, 4 runs (spin-polarised, light settings): from 2.7 min (12 atoms, 256 k-points) to 7.6 min (24 atoms, 128 k-points) on 4 vCPUs (Intel Xeon), summing to 17 min.", "Our DFT code, r²SCAN single point, 3 runs (spin-polarised, light settings): from 25 s (12 atoms, 256 k-points) to 85 s (24 atoms, 128 k-points) on one H100 GPU, summing to 2.5 min.", "Our DFT code, r²SCAN single point (24 atoms, 128 k-points, spin-polarised, light settings): 3.1 min on 16 vCPUs (AMD EPYC).", "Our DFT code, r²SCAN single point with band energies (12 atoms, 512 k-points, bands at 150 k-points, spin-polarised): 52 s on 16 vCPUs (AMD EPYC).", "Our DFT code, r²SCAN single point with density of states (12 atoms, 108 k-points, 864-point k-mesh for the density of states, spin-polarised): 64 s on 4 vCPUs (Intel Xeon Platinum 8488C).", "Our DFT code, r²SCAN+SOC single point with density of states (12 atoms, 108 k-points, 864-point k-mesh for the density of states): 9.5 min on 4 vCPUs (AMD EPYC 9R45).", "Together these used 4.3 vCPU-hours and 2.5 min of an H100."]}}